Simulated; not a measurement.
{"material": "BaZr₀.₇₅Sn₀.₂₅O₃/PbSnO₃ on BaZr₀.₇₅Sn₀.₂₅O₃(001)", "family": "junctions of perovskite oxides", "design": {"substrate": "BaZr0.75Sn0.25O3", "face": "001", "first": "BaZr0.75Sn0.25O3", "second": "PbSnO3"}, "junction": "BaZr₀.₇₅Sn₀.₂₅O₃/PbSnO₃ on BaZr₀.₇₅Sn₀.₂₅O₃(001)", "structure": "perovskite", "substrate": "BaZr₀.₇₅Sn₀.₂₅O₃", "face": "(001)", "method": {"program": "dft", "version": "0.2.0 for most permittivities and relaxations of superlattices", "settings": "PAW at 520 eV. Each layer is relaxed in r²SCAN as a strained bulk crystal. Its band edges are those of a dielectric-dependent hybrid, which is PBE0 with its share of exact exchange set once to the inverse of the layer's electronic permittivity in r²SCAN. r²SCAN adds the shifts from a finer k-mesh and from spin–orbit coupling. The potentials at the atoms of an r²SCAN superlattice line up the two layers, whose middles are held while the interfaces relax, and the barriers are the mean of its two interfaces'."}, "check_against_measurements": {"summary": "The barrier for holes was compared with five measured junctions (Schafranek et al., 2011; Treske et al., 2015; Baniecki et al., 2017; Kim et al., 2019; Hoffmann et al., 2026), which are too few for a verdict. Two of the five are photoemission values that their authors think 0.3 and 0.4 eV too small, and two more junctions were left out since laboratories disagree. Its mean error was 0.58 eV in a value, more than the measured values' mean size of 0.34 eV, and 0.43 eV in a change between two junctions, which beats predicting no change (0.73 eV) only through one of the five. Two barriers calculated as 1.1 eV were measured as 0.16 and 0.30 eV, and one calculated as −0.54 eV as 0.15 eV. HSE06, which hadn't been chosen beforehand, did better on the same five, with 0.37 eV in a value and 0.16 eV in a change. The barrier for electrons did worse than predicting no change, with a mean error of 1.2 eV on six junctions, whose values were derived from valence offsets and gaps, or from tunnelling fits that their authors call underestimates (Kim et al., 2017 and 2019; Cho et al., 2021). Alloys and the gaps are unchecked.", "properties": {"barrier for holes": {"bar": "missed, with too few cases, an error in a change of 0.43 eV, against a bar of 0.35 and 0.73 for predicting no change, and an error in a value of 0.58 eV, against a bar of 0.17", "least_change_taken_as_resolved": "0.75 eV"}}, "failed": {"barrier for electrons": "an error in a change of 0.83 eV, against a bar of 0.13 and 0.27 for predicting no change"}}, "warnings": "An alloy is one small ordered cell, the interfaces are undoped, and the atoms don't vibrate. Whether a layer could be grown, or would relax its strain, separate or take another structure, is untested. Each bulk layer keeps a centre of inversion, so a ferroelectric is calculated unpolarised. The superlattice's free planes can polarise. In five junctions with a titanate, barring their moves in the plane changed the r²SCAN line-up by up to 0.05 eV. Relaxed in the DFT code's r²SCAN, eleven alloys' lattice constants lay from 0.1% below to 0.8% above the interpolated ones, so an alloy's strains can be out by that much. Two B cations in equal amounts are in rock-salt order, whose gap may be far from a random alloy's. The layers share an AO plane at one interface and a BO₂ plane at the other, and the barriers are the mean of the two. Those planes leave no charge even where the cations' valences differ, so any electron gas is left out.", "definitions": "The barrier for electrons is the second layer's conduction edge less the first's, and that for holes is the first's valence edge less the second's. Of the four methods, the last is the result, and the only one that the check against measurements speaks of. The substrate only sets the lattice in the plane. Strain is positive under tension, against a lattice that in an alloy is interpolated linearly between calculated ones.", "barriers_from_the_first_layer_into_the_second_eV": {"r²SCAN": {"electrons": -1.543, "holes": -0.323}, "HSE06": {"electrons": -1.682, "holes": -0.526}, "dielectric-dependent hybrid": {"electrons": -1.833, "holes": -0.766}, "that hybrid with spin–orbit coupling": {"electrons": -1.857, "holes": -0.748}}, "calculated_alignment": "straddling (type I)", "layers": [{"material": "BaZr₀.₇₅Sn₀.₂₅O₃", "is_an_ordered_model_of_an_alloy": true, "strains_along_the_cell_vectors_in_the_plane_percent": [0.0, 0.0], "principal_strains_in_the_plane_percent": [0.0, 0.0], "strain_along_the_growth_percent": -0.03, "mean_bonds_A": {"Zr–O": 2.098, "Sn–O": 2.079}, "mean_B_O_B_angles_degrees": {"in the plane": 179.9, "across the plane": 180.0}, "electronic_permittivity_r2scan": 4.38, "share_of_exact_exchange": 0.228, "orbitals_of_the_edges_r2scan": {"valence": {"O 2p": 1.0}, "conduction": {"Zr 4d": 0.997}}, "gap_eV": {"r²SCAN": 3.907, "HSE06": 4.887, "dielectric-dependent hybrid": 5.438, "that hybrid with spin–orbit coupling": 5.434}, "structure_before_relaxing_A": {"symbols": ["O", "O", "O", "O", "O", "O", "O", "O", "O", "O", "O", "O", "Zr", "Zr", "Zr", "Sn", "Ba", "Ba", "Ba", "Ba"], "cell": [[5.921, 0.0, 0.0], [0.0, 5.921, 0.0], [0.0, 0.0, 8.373]], "positions": [[1.332225, 1.628275, -0.209339], [4.292725, 1.332225, 0.209339], [1.628275, 4.588775, -0.209339], [4.588775, 4.292725, 0.209339], [0.29603, 0.0, 2.09325], [2.66447, 2.9605, 2.09325], [1.332225, 1.628275, 4.395839], [4.292725, 1.332225, 3.977161], [1.628275, 4.588775, 4.395839], [4.588775, 4.292725, 3.977161], [-0.29603, 0.0, 6.27975], [3.25653, 2.9605, 6.27975], [0.0, 0.0, 0.0], [2.9605, 2.9605, 0.0], [0.0, 0.0, 4.1865], [2.9605, 2.9605, 4.1865], [2.9605, 0.0, 2.09325], [0.0, 2.9605, 2.09325], [2.9605, 0.0, 6.27975], [0.0, 2.9605, 6.27975]]}, "structure_after_relaxing_A": {"symbols": ["O", "O", "O", "O", "O", "O", "O", "O", "O", "O", "O", "O", "Zr", "Zr", "Zr", "Sn", "Ba", "Ba", "Ba", "Ba"], "cell": [[5.921, 0.0, 0.0], [0.0, 5.921, 0.0], [0.000118, 0.0004, 8.370166]], "positions": [[1.478322, 1.484055, 8.370965], [4.437339, 1.47819, -0.000598], [1.483779, 4.44321, 8.370764], [4.442795, 4.437344, -0.000799], [-0.000263, 0.000588, 2.097313], [2.960697, 2.960925, 2.109063], [1.489731, 1.488256, 4.184298], [4.432996, 1.489864, 4.185621], [1.488121, 4.431536, 4.184545], [4.431386, 4.433144, 4.185868], [5.921381, -0.000188, 6.272853], [2.960421, 2.960475, 6.261103], [0.0, -0.0, 0.0], [2.9605, 2.9605, 0.0], [5.9e-05, 0.0002, 4.185083], [2.960559, 2.9607, 4.185083], [2.960913, 0.000295, 2.103868], [-0.000349, 2.961078, 2.103882], [2.960204, 0.000104, 6.266298], [0.000466, 2.960321, 6.266284]]}}, {"material": "PbSnO₃", "is_an_ordered_model_of_an_alloy": false, "strains_along_the_cell_vectors_in_the_plane_percent": [2.81, 2.81], "principal_strains_in_the_plane_percent": [2.81, 2.81], "strain_along_the_growth_percent": -2.5, "mean_bonds_A": {"Sn–O": 2.091}, "mean_B_O_B_angles_degrees": {"in the plane": 161.3, "across the plane": 156.3}, "electronic_permittivity_r2scan": 5.63, "share_of_exact_exchange": 0.178, "orbitals_of_the_edges_r2scan": {"valence": {"O 2p": 0.756, "Pb 6s": 0.236}, "conduction": {"O 2s": 0.112, "O 2p": 0.31, "Sn 5s": 0.53, "Pb 6s": 0.044}}, "gap_eV": {"r²SCAN": 2.041, "HSE06": 2.679, "dielectric-dependent hybrid": 2.839, "that hybrid with spin–orbit coupling": 2.83}, "structure_before_relaxing_A": {"symbols": ["O", "O", "O", "O", "O", "O", "O", "O", "O", "O", "O", "O", "Sn", "Sn", "Sn", "Sn", "Pb", "Pb", "Pb", "Pb"], "cell": [[5.921, 0.0, 0.0], [0.0, 5.921, 0.0], [0.0, 0.0, 8.009566]], "positions": [[1.332225, 1.628275, -0.20025], [4.292725, 1.332225, 0.20025], [1.628275, 4.588775, -0.20025], [4.588775, 4.292725, 0.20025], [0.296033, 0.0, 2.002391], [2.664467, 2.9605, 2.002391], [1.332225, 1.628275, 4.205033], [4.292725, 1.332225, 3.804533], [1.628275, 4.588775, 4.205033], [4.588775, 4.292725, 3.804533], [-0.296033, 0.0, 6.007174], [3.256533, 2.9605, 6.007174], [0.0, 0.0, 0.0], [2.9605, 2.9605, 0.0], [0.0, 0.0, 4.004783], [2.9605, 2.9605, 4.004783], [2.9605, 0.0, 2.002391], [0.0, 2.9605, 2.002391], [2.9605, 0.0, 6.007174], [0.0, 2.9605, 6.007174]]}, "structure_after_relaxing_A": {"symbols": ["O", "O", "O", "O", "O", "O", "O", "O", "O", "O", "O", "O", "Sn", "Sn", "Sn", "Sn", "Pb", "Pb", "Pb", "Pb"], "cell": [[5.921, 0.0, 0.0], [0.0, 5.921, 0.0], [0.0, 0.0, 7.940565]], "positions": [[1.476828, 1.483593, 7.594992], [4.437328, 1.476907, 0.345573], [1.483672, 4.444093, 7.594992], [4.444172, 4.437407, 0.345573], [0.415621, 0.001224, 1.985141], [2.544879, 2.961724, 1.985141], [1.476828, 1.483593, 4.315856], [4.437328, 1.476907, 3.62471], [1.483672, 4.444093, 4.315856], [4.444172, 4.437407, 3.62471], [5.505379, -0.001224, 5.955424], [3.376121, 2.959276, 5.955424], [0.0, -0.0, 0.0], [2.9605, 2.9605, 0.0], [0.0, 0.0, 3.970283], [2.9605, 2.9605, 3.970283], [3.08011, -0.002292, 1.985141], [-0.11961, 2.958208, 1.985141], [2.84089, 0.002292, 5.955424], [0.11961, 2.962792, 5.955424]]}}], "superlattice": {"thicknesses_A": {"BaZr₀.₇₅Sn₀.₂₅O₃": 23.0, "PbSnO₃": 25.8}, "atoms_held": [1, 3, 6, 8, 11, 14, 17, 20, 23, 26, 29, 31, 34, 36, 39, 42, 45, 48, 51, 53, 56, 59, 63, 66, 70, 73, 76, 79, 82, 85, 89, 92, 95, 98, 102, 105, 108, 111, 115, 118], "structure_before_relaxing_A": {"symbols": ["O", "O", "O", "O", "O", "O", "O", "O", "O", "O", "O", "O", "O", "O", "O", "O", "O", "O", "O", "O", "O", "O", "O", "O", "O", "O", "O", "O", "O", "O", "O", "O", "O", "Zr", "Zr", "Zr", "Zr", "Zr", "Zr", "Zr", "Zr", "Sn", "Sn", "Sn", "Ba", "Ba", "Ba", "Ba", "Ba", "Ba", "Ba", "Ba", "Ba", "Ba", "Ba", "O", "O", "O", "O", "O", "O", "O", "O", "O", "O", "O", "O", "O", "O", "O", "O", "O", "O", "O", "O", "O", "O", "O", "O", "O", "O", "O", "O", "O", "O", "O", "O", "O", "O", "O", "O", "O", "O", "O", "Sn", "Sn", "Sn", "Sn", "Sn", "Sn", "Sn", "Sn", "Sn", "Sn", "Sn", "Sn", "Sn", "Pb", "Pb", "Pb", "Pb", "Pb", "Pb", "Pb", "Pb", "Pb", "Pb", "Pb", "Pb", "Pb"], "cell": [[5.921, 0.0, 0.0], [0.0, 5.921, 0.0], [0.000324, 0.0011, 48.824793]], "positions": [[1.478204, 1.483655, 0.000799], [1.478322, 1.484055, 8.370965], [1.47844, 1.484455, 16.741131], [4.437457, 1.47859, 8.369568], [4.437575, 1.47899, 16.739734], [1.483661, 4.44281, 0.000598], [1.483779, 4.44321, 8.370764], [1.483897, 4.44361, 16.74093], [4.442913, 4.437744, 8.369367], [4.443031, 4.438144, 16.739533], [5.920737, 0.000588, 2.097313], [5.920855, 0.000988, 10.467479], [5.920973, 0.001388, 18.837645], [2.960697, 2.960925, 2.109063], [2.960815, 2.961325, 10.479229], [2.960933, 2.961725, 18.849395], [1.489731, 1.488256, 4.184298], [1.489849, 1.488656, 12.554464], [1.489967, 1.489056, 20.92463], [4.432996, 1.489864, 4.185621], [4.433114, 1.490264, 12.555787], [4.433232, 1.490664, 20.925953], [1.488121, 4.431536, 4.184545], [1.488239, 4.431936, 12.554711], [1.488357, 4.432336, 20.924877], [4.431386, 4.433144, 4.185868], [4.431504, 4.433544, 12.556034], [4.431622, 4.433944, 20.9262], [0.000381, 5.920812, 6.272853], [0.000499, 5.921212, 14.643019], [2.960421, 2.960475, 6.261103], [2.960539, 2.960875, 14.631269], [2.960657, 2.961275, 23.001435], [0.0, 0.0, -0.0], [0.000118, 0.0004, 8.370166], [0.000236, 0.0008, 16.740332], [2.960618, 2.9609, 8.370166], [2.960736, 2.9613, 16.740332], [5.9e-05, 0.0002, 4.185083], [0.000177, 0.0006, 12.555249], [0.000295, 0.001, 20.925415], [2.960559, 2.9607, 4.185083], [2.960677, 2.9611, 12.555249], [2.960795, 2.9615, 20.925415], [2.960913, 0.000295, 2.103868], [2.961031, 0.000695, 10.474034], [2.961149, 0.001095, 18.8442], [5.920651, 2.961078, 2.103882], [5.920769, 2.961478, 10.474048], [5.920887, 2.961878, 18.844214], [2.960204, 5.921104, 6.266298], [2.960322, 0.000504, 14.636464], [0.000466, 2.960321, 6.266284], [0.000584, 2.960721, 14.63645], [0.000702, 2.961121, 23.006616], [1.477153, 1.484693, 24.657525], [1.477153, 1.484693, 32.59809], [1.477153, 1.484693, 40.538655], [4.437652, 1.478007, 25.348671], [4.437652, 1.478007, 33.289236], [4.437652, 1.478007, 41.229801], [4.437328, 1.476907, 0.345573], [1.483997, 4.445193, 24.657525], [1.483997, 4.445193, 32.59809], [1.483997, 4.445193, 40.538655], [4.444496, 4.438507, 25.348671], [4.444496, 4.438507, 33.289236], [4.444496, 4.438507, 41.229801], [4.444172, 4.437407, 0.345573], [0.415946, 0.002324, 26.988239], [0.415946, 0.002324, 34.928804], [0.415946, 0.002324, 42.869369], [2.545204, 2.962824, 26.988239], [2.545204, 2.962824, 34.928804], [2.545204, 2.962824, 42.869369], [1.477153, 1.484693, 29.318954], [1.477153, 1.484693, 37.259519], [1.477153, 1.484693, 45.200084], [4.437652, 1.478007, 28.627808], [4.437652, 1.478007, 36.568373], [4.437652, 1.478007, 44.508938], [1.483997, 4.445193, 29.318954], [1.483997, 4.445193, 37.259519], [1.483997, 4.445193, 45.200084], [4.444496, 4.438507, 28.627808], [4.444496, 4.438507, 36.568373], [4.444496, 4.438507, 44.508938], [5.505704, 5.920876, 23.017957], [5.505704, 5.920876, 30.958522], [5.505703, 5.920876, 38.899087], [5.505704, 5.920876, 46.839652], [3.376445, 2.960376, 30.958522], [3.376446, 2.960376, 38.899087], [3.376445, 2.960376, 46.839652], [0.000325, 0.0011, 25.003098], [0.000325, 0.0011, 32.943663], [0.000325, 0.0011, 40.884228], [2.960824, 2.9616, 25.003098], [2.960824, 2.9616, 32.943663], [2.960824, 2.9616, 40.884228], [2.9605, 2.9605, -0.0], [0.000325, 0.0011, 28.973381], [0.000325, 0.0011, 36.913946], [0.000325, 0.0011, 44.854511], [2.960825, 2.9616, 28.973381], [2.960824, 2.9616, 36.913946], [2.960824, 2.9616, 44.854511], [3.080435, 5.919808, 26.988239], [3.080435, 5.919808, 34.928804], [3.080434, 5.919808, 42.869369], [5.801714, 2.959308, 26.988239], [5.801715, 2.959308, 34.928804], [5.801715, 2.959308, 42.869369], [2.841214, 0.003392, 23.017957], [2.841214, 0.003392, 30.958522], [2.841214, 0.003392, 38.899087], [2.841214, 0.003392, 46.839652], [0.119935, 2.963892, 30.958522], [0.119935, 2.963892, 38.899087], [0.119935, 2.963892, 46.839652]]}, "structure_after_relaxing_A": {"symbols": ["O", "O", "O", "O", "O", "O", "O", "O", "O", "O", "O", "O", "O", "O", "O", "O", "O", "O", "O", "O", "O", "O", "O", "O", "O", "O", "O", "O", "O", "O", "O", "O", "O", "Zr", "Zr", "Zr", "Zr", "Zr", "Zr", "Zr", "Zr", "Sn", "Sn", "Sn", "Ba", "Ba", "Ba", "Ba", "Ba", "Ba", "Ba", "Ba", "Ba", "Ba", "Ba", "O", "O", "O", "O", "O", "O", "O", "O", "O", "O", "O", "O", "O", "O", "O", "O", "O", "O", "O", "O", "O", "O", "O", "O", "O", "O", "O", "O", "O", "O", "O", "O", "O", "O", "O", "O", "O", "O", "O", "Sn", "Sn", "Sn", "Sn", "Sn", "Sn", "Sn", "Sn", "Sn", "Sn", "Sn", "Sn", "Sn", "Pb", "Pb", "Pb", "Pb", "Pb", "Pb", "Pb", "Pb", "Pb", "Pb", "Pb", "Pb", "Pb"], "cell": [[5.921, 0.0, 0.0], [0.0, 5.921, 0.0], [0.000324, 0.0011, 48.824793]], "positions": [[1.575987, 1.404644, -0.063387], [1.478322, 1.484055, 8.370965], [1.492518, 1.469049, 16.704075], [4.437457, 1.47859, 8.369568], [4.4548, 1.495196, 16.770519], [1.427106, 4.337507, -0.075872], [1.483779, 4.44321, 8.370764], [1.468012, 4.429043, 16.695018], [4.442913, 4.437744, 8.369367], [4.428167, 4.454007, 16.755061], [6.056017, -0.010648, 2.118229], [5.920855, 0.000988, 10.467479], [6.013885, -0.018557, 18.83425], [2.811219, 2.967372, 2.134806], [2.960815, 2.961325, 10.479229], [2.871069, 2.978649, 18.826754], [1.482204, 1.494189, 4.260113], [1.489849, 1.488656, 12.554464], [1.459669, 1.539179, 20.95071], [4.423391, 1.48758, 4.150077], [4.433114, 1.490264, 12.555787], [4.444837, 1.505528, 20.787322], [1.488404, 4.438198, 4.265719], [1.488239, 4.431936, 12.554711], [1.549011, 4.480522, 21.023375], [4.432084, 4.430232, 4.154958], [4.431504, 4.433544, 12.556034], [4.466904, 4.40992, 20.787103], [-0.036648, 5.924116, 6.281192], [0.000499, 5.921212, 14.643019], [2.997595, 2.960186, 6.270663], [2.960539, 2.960875, 14.631269], [3.161663, 3.150324, 22.954381], [-0.041019, 0.037103, 0.055878], [0.000118, 0.0004, 8.370166], [0.005367, -0.000281, 16.735034], [2.960618, 2.9609, 8.370166], [2.952996, 2.962232, 16.729134], [0.006577, 0.004619, 4.205107], [0.000177, 0.0006, 12.555249], [-0.026693, 0.014955, 20.909802], [2.951232, 2.963246, 4.20275], [2.960677, 2.9611, 12.555249], [2.973636, 2.942672, 20.882974], [2.947793, 0.005259, 2.131192], [2.961031, 0.000695, 10.474034], [2.951029, -0.003535, 18.844531], [5.92288, 2.982399, 2.134887], [5.920769, 2.961478, 10.474048], [5.922487, 2.963811, 18.812959], [2.963967, 5.922632, 6.277342], [2.960322, 0.000504, 14.636464], [-0.004451, 2.963106, 6.278294], [0.000584, 2.960721, 14.63645], [-8e-06, 2.936969, 22.935322], [1.494021, 1.489517, 24.765205], [1.477153, 1.484693, 32.59809], [1.486458, 1.461783, 40.555445], [4.548415, 1.60046, 25.179576], [4.437652, 1.478007, 33.289236], [4.395712, 1.416017, 41.198879], [4.451605, 1.496801, 0.237661], [1.539053, 4.492491, 24.751225], [1.483997, 4.445193, 32.59809], [1.478693, 4.423839, 40.551316], [4.380673, 4.526759, 25.163445], [4.444496, 4.438507, 33.289236], [4.494885, 4.372786, 41.19806], [4.429238, 4.431961, 0.219771], [0.323908, 0.188233, 26.981888], [0.415946, 0.002324, 34.928804], [0.363091, -0.18964, 42.859683], [2.653356, 3.158863, 26.977566], [2.545204, 2.962824, 34.928804], [2.608853, 2.769609, 42.865302], [1.452448, 1.535871, 29.246708], [1.477153, 1.484693, 37.259519], [1.550947, 1.39808, 45.121365], [4.518396, 1.56952, 28.681205], [4.437652, 1.478007, 36.568373], [4.385955, 1.394854, 44.596654], [1.509316, 4.493595, 29.247719], [1.483997, 4.445193, 37.259519], [1.429462, 4.359651, 45.12852], [4.377747, 4.517705, 28.677479], [4.444496, 4.438507, 36.568373], [4.509003, 4.343422, 44.608084], [5.754768, 5.909786, 22.979339], [5.539669, 6.081684, 30.956971], [5.505703, 5.920876, 38.899087], [5.682297, 5.763786, 46.822301], [3.343337, 3.120971, 30.957516], [3.376446, 2.960376, 38.899087], [3.250943, 2.756538, 46.857498], [0.018722, -0.008569, 24.981655], [0.000325, 0.0011, 32.943663], [-0.01165, 0.014612, 40.87272], [2.95011, 2.894719, 24.976281], [2.960824, 2.9616, 32.943663], [2.974403, 2.97842, 40.87549], [2.983346, 2.981286, 0.073464], [-0.019969, -0.042018, 28.972431], [0.000325, 0.0011, 36.913946], [0.01413, 0.040385, 44.839348], [2.980099, 2.920324, 28.972865], [2.960824, 2.9616, 36.913946], [2.953233, 3.003677, 44.859974], [3.009892, 5.624569, 26.930235], [3.080435, 5.919808, 34.928804], [3.04268, 6.17208, 42.884766], [5.860026, 2.691309, 26.98242], [5.801715, 2.959308, 34.928804], [5.834859, 3.193385, 42.88474], [2.864091, -0.304345, 22.983481], [2.847007, -0.202686, 30.937238], [2.841214, 0.003392, 38.899087], [2.887675, 0.31588, 46.857782], [0.110499, 2.758111, 30.93895], [0.119935, 2.963892, 38.899087], [0.062996, 3.273111, 46.867577]]}}, "run_times": ["r²SCAN relaxation of a strained layer in the DFT code, 4 runs (20 atoms): 51 to 176 s each on 16 vCPUs (AMD EPYC, Intel Xeon).", "r²SCAN bands and permittivity of a strained layer in the DFT code, 2 runs (20 atoms): 120 to 169 s each on 16 vCPUs (Intel Xeon).", "r²SCAN, HSE06, dielectric-dependent hybrid and spin–orbit levels of a strained layer in the DFT code, 2 runs (20 atoms): 188 to 229 s each on 16 vCPUs (AMD EPYC, Intel Xeon).", "r²SCAN relaxation of the superlattice (120 atoms): 354 s on 16 vCPUs (AMD EPYC)."]}